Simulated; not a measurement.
{"property": "migration barrier of a dopant or an impurity", "host": "Ta", "host_structure": "bcc", "guest": "Sn", "defect": "Sn on a site of Ta, paired with a vacancy of Ta", "definition": "The highest point of the lowest path that was found on which the guest can travel without end in at least one direction, counted from the defect's lowest form (a form is a relaxed local minimum). As for diffusion in equilibrium, the path needn't pass through that form, though a guest that starts there has to get out of it first. Only paths on which the vacancy stays within 4.7 Å of the guest's site count, so the path has any way that the vacancy needs round the guest as well as their exchange. It leaves out the energy to form the vacancy.", "method": "Plane-wave PAW DFT in our DFT code, on the host's r²SCAN lattice, with the supercell fixed and all atoms free. Forms were relaxed from many starts and joined by climbing-image elastic bands, in r²SCAN at 420 eV, in 128 sites with 2×2×2 k-points. In all it took 9 relaxations and 13 bands in r²SCAN. r²SCAN's barrier is from single points on the deciding structures, at 520 eV with 4×4×4 k-points. It has no spin polarisation. There is no zero-point, thermal, spin–orbit or added dispersion term.", "known_errors": "r²SCAN missed 10 measured activation energies of solutes in Cu and Al by 0.23 eV on average (at worst 0.56 too low). No other host was checked. The search can miss a lower form or path. A second one, with other random starts and twice the effort, moved 3 of 97 barriers by over 0.1 eV. VASP, on the same structures, came within 0.02 eV of 18 r²SCAN barriers of closed-shell defects in hosts with a gap, on average, and 0.11 at worst.", "migration_barrier_eV": {"r2SCAN": 1.02}, "r2SCAN_barrier_is_for_travel": "in all three dimensions", "highest_hop_in_which_the_guest_moves": {"top_over_the_lowest_form_eV": {"r2SCAN": 0.72}, "top_over_its_own_lower_end_in_r2SCAN_as_relaxed_eV": 0.71}, "diffusion_by_thermal_vacancies": {"about": "The activation energy is the formation energy, less the binding (positive if they attract), plus the migration barrier, all in r²SCAN.", "r2SCAN_vacancy_formation_eV": 3.05, "r2SCAN_binding_of_the_lowest_pair_eV": 0.34, "r2SCAN_activation_energy_eV": 3.72}, "directions": {"about": "These are r²SCAN's as relaxed, and those by extent count from form A. Directions and planes are in the conventional cell, and stand for their equivalents, which together may span more dimensions than one path does. All but the lowest had a lighter search, and so are upper bounds.", "r2SCAN_barriers_by_extent_of_travel_eV": {"in all three dimensions": 1.03}}, "path": {"about": "Structures and energies here are r²SCAN's as relaxed, before the final single points, and energies count from form A. A letter stands for all of a form's copies by symmetry, and a hop may be taken either way. Up to five of the lowest forms are listed, with those on the path. Other atoms than those named may lie well off their sites.", "forms": {"A": {"r2SCAN_energy_eV": 0.0, "is": "Sn on a site of Ta, with a site of Ta empty 2.9 Å from its own. Nearest to the guest are 10 Ta at 2.93 to 3.18 Å and 3 Ta at 3.39 Å."}, "B": {"r2SCAN_energy_eV": 0.13, "is": "Sn on a site of Ta, with a site of Ta empty 3.3 Å from its own. Nearest to the guest are 8 Ta at 2.92 to 2.95 Å and 5 Ta at 3.23 to 3.28 Å."}, "C": {"r2SCAN_energy_eV": 0.41, "is": "Sn on a site of Ta, with a site of Ta empty 4.7 Å from its own. Nearest to the guest are 8 Ta at 2.94 to 2.99 Å and 6 Ta at 3.28 to 3.34 Å."}}, "hops": [{"hop": 1, "between": ["A", "B"], "largest_moves": "Ta by 2.6 Å", "r2SCAN_energies_along_it_eV": [0.0, 0.24, 0.77, 1.03, 0.83, 0.35, 0.13], "is_the_highest": true}, {"hop": 2, "between": ["A", "A"], "largest_moves": "Sn by 2.6 Å", "r2SCAN_energies_along_it_eV": [0.0, 0.19, 0.58, 0.71, 0.56, 0.21, 0.0]}], "a_sequence_of_hops_that_repeats": [1, 1, 2], "at_the_highest_saddle": "Nearest to the guest are 8 Ta at 2.89 to 3.00 Å and 5 Ta at 3.21 to 3.30 Å."}, "r2SCAN_as_relaxed_by_sites_in_the_supercell_eV": {"128": 1.03}, "structures": {"about": "The cells are the host's r²SCAN ones. The atoms are those within 4.5 Å of the guest, in Å from it, as r²SCAN relaxed them. The saddle needn't lie beside the lowest form.", "space_group": "Im-3m (229)", "conventional_cell_ang": [[3.305, 0.0, 0.0], [0.0, 3.305, 0.0], [0.0, 0.0, 3.305]], "supercell_ang": [[0.0, 13.219, 0.0], [13.219, 0.0, 0.0], [0.0, 0.0, -13.219]], "lowest_form": ["Sn 0.00 0.00 0.00", "Ta 1.62 1.62 1.84", "Ta 1.62 -1.84 -1.62", "Ta -1.84 1.62 -1.62", "Ta 1.62 -1.75 1.75", "Ta -1.75 1.62 1.75", "Ta -1.75 -1.75 -1.62", "Ta -1.76 -1.76 1.76", "Ta 0.01 3.18 -0.01", "Ta 0.01 0.01 -3.18", "Ta 3.18 0.01 -0.01", "Ta -0.08 -0.08 3.38", "Ta -0.08 -3.39 0.08", "Ta -3.39 -0.08 0.08", "Ta 3.17 3.17 0.02", "Ta 3.17 -0.02 -3.17", "Ta -0.02 3.17 -3.17"], "highest_saddle": ["Sn 0.00 0.00 0.00", "Ta 0.88 0.88 -2.61", "Ta 1.69 1.69 1.65", "Ta 1.73 -1.71 1.60", "Ta -1.71 1.73 1.60", "Ta -1.72 -1.72 1.62", "Ta -1.58 -1.58 -1.88", "Ta 1.65 -1.73 -1.80", "Ta -1.73 1.65 -1.80", "Ta -0.01 -0.01 3.21", "Ta 3.23 0.05 -0.17", "Ta 0.05 3.23 -0.17", "Ta -0.02 -3.29 -0.09", "Ta -3.29 -0.02 -0.09"]}, "warnings_in_any_run_including_those_set_aside": {"cutoff_below_recommended": "The cutoff of 420 eV is below the recommended 500 eV.", "neb_end_point": "The first end point is at least 0.402 eV higher than another geometry on the same side of the energy maximum, so the barrier from this end point is underestimated."}, "run_times": ["a stretch of the search, which is many r²SCAN relaxations and elastic bands, in our DFT code, 2 runs (127 atoms): 4,081 to 6,286 s each on 32 vCPUs (AMD EPYC).", "r²SCAN single point, at the higher cutoff and on the finer mesh, in our DFT code, 5 runs (127 atoms): 391 to 563 s each on 16 vCPUs (AMD EPYC).", "r²SCAN relaxation and single point of a cell without the pair, in our DFT code, 3 runs (127 to 128 atoms): 522 to 767 s each on 16 vCPUs (AMD EPYC)."]}